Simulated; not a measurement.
{"formula": "MoMn3Pd12", "space_group": "P4/mmm", "property": "Bader charges", "method": {"name": "r²SCAN, with Bader's analysis of the density", "program": "our DFT code", "known_error": "In our tests on over 100 crystals, our DFT code's and VASP's mean charges of an element differed by 0.01 e in the median, and by about 0.3 e at most, in perchlorates, where our DFT code's match a calculation with all the electrons."}, "notes": ["Sites are numbered by element in the order of the structure's list, and are given only where an element's atoms differ by 0.05 e or more.", "A Bader charge is not an oxidation state: in a salt it's usually smaller, and in an alloy it also counts how the atoms share the space.", "Our own script averages the atoms' charges, and gives any maximum of the density on a bond between two like atoms of a non-metal or metalloid to those atoms.", "Electrons between the atoms, as in an electride, count as an atom's unless the density has a maximum there.", "The remaining notes are on the crystal's structure and ground state.", "r²SCAN can give a metal moments that are too large, or that the real one lacks, and can choose the wrong order."], "caution": "The crystal's structure or ground state is in some doubt; see the notes after the results.", "structure": {"cell": {"a": 3.896, "c": 15.662}, "sites": [["Mo", "1a", 0, 0, 0], ["Mn", "1b", 0, 0, 0.5], ["Mn", "2g", 0, 0, 0.2534], ["Pd", "1c", 0.5, 0.5, 0], ["Pd", "1d", 0.5, 0.5, 0.5], ["Pd", "2h", 0.5, 0.5, 0.2485], ["Pd", "4i", 0, 0.5, 0.1215], ["Pd", "4i", 0, 0.5, 0.3752]], "relaxed_in": "r²SCAN", "starting_structure": "a calculated one from the Alexandria database"}, "values": {"mean_charges_e": {"Mo": 1.08, "Mn": 0.96, "Pd": -0.33}, "charges_of_unlike_sites_e": {"Pd1": -0.3, "Pd2": -0.32, "Pd3": -0.35, "Pd4": -0.32, "Pd5": -0.33}, "mean_basin_volumes_Å3": {"Mo": 13.3, "Mn": 11.0, "Pd": 16.0}}, "ground_state": {"method": "r²SCAN", "program": "our DFT code", "energy_above_hull_meV_per_atom": 8, "magnetic_order": "ferromagnetic", "kind_of_order_is_decided_in_this_method": false}, "notes_on_the_results": {"notes": ["The remaining notes are on the crystal's structure and ground state.", "The magnetic order is undecided, since the lowest states are too close to rank with confidence."]}, "run_times": {"this_property": ["Our DFT code, r²SCAN single point with Bader charges (16 atoms, 1,152 k-points, spin-polarised): 2.0 min on 16 vCPUs (AMD EPYC)."]}}